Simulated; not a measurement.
{"formula": "Sr2LaCu3O6", "space_group": "P4/mmm", "property": "electric field gradients and quadrupole couplings", "method": {"name": "r²SCAN+U (U = 3 eV on Cu)", "program": "dft", "known_error": "In our tests on 74 crystals, none a known magnet or with a U, 83 quadrupole couplings lay typically 10% from the measured ones, but small ones can be far off, and in four salts with nearly degenerate d orbitals Fe's Mössbauer splittings were mostly 1.6 to 3 times too large."}, "notes": ["The gradients are for atoms at rest. Vzz is the tensor's principal value of largest size. A coupling is the size of eQVzz/h, for the isotope's tabulated quadrupole moment Q (Stone, IAEA, INDC(NDS)-0833, 2021). A site's number counts its element's sites in the structure's order.", "The gradients are those of the magnetic state, whose order, uneven filling of the orbitals or slight distortion can give a site a gradient or an asymmetry that the structure's symmetry forbids. Where it makes a site's atoms differ, the largest is given. An NQR line leaves out the hyperfine field of that order, which would split it.", "The remaining notes are on the crystal's structure and ground state.", "In our tests on ten oxides and oxychlorides of divalent Cu, the gap in r²SCAN with a U missed measured ones by 0.4 eV on average, and was from 1.0 too narrow to 0.4 too wide.", "r²SCAN+U can choose the wrong magnetic order, or give one to a crystal that really has none."], "caution": "The crystal's structure or ground state is in some doubt; see the notes after the results.", "values": {"sites": {"Sr": {"Vzz_1e21_V_per_m2": 5.96, "asymmetry": 0.0, "isotope": "87Sr", "quadrupole_coupling_size_MHz": 44.0, "highest_NQR_line_MHz": 7.33}, "La": {"Vzz_1e21_V_per_m2": -14.4, "asymmetry": 0.0, "isotope": "139La", "quadrupole_coupling_size_MHz": 71.7, "highest_NQR_line_MHz": 15.4}, "Cu1": {"Vzz_1e21_V_per_m2": -11.6, "asymmetry": 0.0, "Vzz_axis": "along c (towards a neighbouring O)", "isotope": "63Cu", "quadrupole_coupling_size_MHz": 61.8, "highest_NQR_line_MHz": 30.9}, "Cu2": {"Vzz_1e21_V_per_m2": -11.5, "asymmetry": 0.0, "Vzz_axis": "along c", "isotope": "63Cu", "quadrupole_coupling_size_MHz": 61.0, "highest_NQR_line_MHz": 30.5}, "O1": {"Vzz_1e21_V_per_m2": 6.18, "asymmetry": 0.0, "isotope": "17O", "quadrupole_coupling_size_MHz": 3.83, "highest_NQR_line_MHz": 1.15}, "O2": {"Vzz_1e21_V_per_m2": 9.62, "asymmetry": 0.37, "isotope": "17O", "quadrupole_coupling_size_MHz": 5.95, "highest_NQR_line_MHz": 1.74}}}, "structure": {"cell": {"a": 3.847, "c": 11.712}, "sites": [["Sr", "2g", 0, 0, 0.3044], ["La", "1a", 0, 0, 0], ["Cu", "1d", 0.5, 0.5, 0.5], ["Cu", "2h", 0.5, 0.5, 0.1567], ["O", "2h", 0.5, 0.5, 0.3458], ["O", "4i", 0, 0.5, 0.1377]], "relaxed_in": "r²SCAN+U (U = 3 eV on Cu)", "starting_structure": "a calculated one from the Alexandria database"}, "ground_state": {"method": "r²SCAN+U", "program": "dft", "energy_above_hull_meV_per_atom": 36, "magnetic_order": "antiferromagnetic"}, "notes_on_the_results": {"notes": ["By Löwdin's projections, Cu1's d orbitals hold 9.63 electrons, and dxy + dx²−y² − (dxz + dyz)/2 − dz² is +0.32, with z along the axis of Vzz; Cu2's d orbitals hold 9.31 electrons, and dxy + dx²−y² − (dxz + dyz)/2 − dz² is −0.54, with z along the axis of Vzz. These counts move charge from anions to cations, so they compare only between sites with like neighbours, and to about 0.03 electron. A positive imbalance makes Vzz more positive, but uneven p orbitals, which aren't counted, often outweigh it.", "The remaining notes are on the crystal's structure and ground state.", "The electrons with a U may settle in several states, and this is the lowest that a search found in this cell."]}, "run_times": {"this_property": ["r²SCAN+U single point with electric field gradients (24 atoms, 128 k-points, spin-polarised): 21 s on 16 vCPUs (AMD EPYC).", "r²SCAN+U single point (24 atoms, 128 k-points, spin-polarised): 25 s on 16 vCPUs (AMD EPYC).", "Together these used 12 vCPU-minutes."]}}